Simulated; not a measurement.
{"material": "WSi₂N₄ on MoSi₂N₄, parallel", "series": ["One layer on MoSi₂N₄, parallel, on a common lattice: the upper layer changes", "WSi₂N₄ on one layer, parallel, on a common lattice: the lower layer changes"], "method": "Plane-wave PAW DFT in VASP, with static nuclei and a dipole correction, for a free-standing stack. It's relaxed in r²SCAN+rVV10 at 550 eV and 15×15 k-points, and again in each of rev-vdW-DF2, optB86b-vdW and LDA, on that method's own lattice. The layers are strained to one lattice, at which their tensions cancel, so there is no moiré. HSE06-D3(BJ) gives single points on the r²SCAN+rVV10 structures, at 450 eV and 6×6 k-points. Levels are generalised Kohn–Sham ones, on the mesh and the lines of symmetry, or for HSE06 on its mesh and at the main method's edges and valleys. Spin–orbit coupling is left out unless it's named, and starts with spin were tried in r²SCAN+rVV10. Each layer's type of structure is assumed, and it may never have been made in that form. The whole upper layer is shifted along the cell's long diagonal, and at each shift only its mean place in the plane is held. Each stacking keeps its symmetry, which in the hollows is threefold. Barriers and stresses are read from a Fourier series through those energies and slopes. Real bilayers switch by moving their walls, so the barrier gives no coercive field. The FFT grids are set by hand, so that compared runs share them, and VASP warns wherever one is under its accurate size.", "definitions": "In the eclipsed stacking the facing anions lie over each other, and the hollow ones are a third and two thirds of the cell's long diagonal from it. A stacking's letters are its planes' sites from the bottom, with capitals for the anions and a space between layers. Two layers are parallel if the sites run the same way from the first plane of each to its second. The binding energy is against the layers alone on the same lattice, per area of one interface, and a spacing is between the facing planes of atoms. The potential's step is the electrostatic potential in the vacuum above less that below, and so is positive where the dipole points up. An electron's vacuum level is that much higher below than above. The polarisation is the dipole per area, which is ε₀ times the step. The moved electrons are those that cross the middle of a gap as the layers are put together.", "known_errors": ["Against measurements, r²SCAN+rVV10's mean absolute error, as a share of their mean, is 16% for the steps of BN's and four dichalcogenides' parallel stacks of 2 to 6 layers (chiefly Wang et al., arXiv:2108.07659, and Cao et al., arXiv:2407.20303; 14 values, mostly too low; 18% in changes between like cases, with 13 of 16 the right way; mark met); 2.8% for a BN bilayer's steps up to 1.7 GPa (arXiv:2609.30491; 5 values, mostly too high; 13% in changes between like cases, with 10 of 10 the right way; mark met); 6% for the splittings at K between the layers of WSe₂ (2 values; 36% in changes between like cases, with 1 of 1 the right way; mark met); 7% for bilayers' shear modes (10 values, mostly too low; 29% in changes between like cases, with 4 of 4 the right way; mark met); 6% for their breathing modes (7 values, mostly too low; 48% in changes between like cases, with 5 of 5 the right way; mark met); 51% for a shear wall's width in WS₂ (Weston et al., arXiv:1911.12664, who don't define it; 1 value, too high; mark missed); 0.3% for hexagonal layers' lattice constants, against their bulk crystals' (11 values, mostly too high; 2.2% in changes between like cases, with 53 of 53 the right way; mark met); 1.6% for the distances between layers' middles, against their bulk crystals' (13 values, mostly too high; 3.4% in changes between like cases, with 67 of 67 the right way; mark met). The marks are our own, and were set beforehand.", "Barriers and binding energies weren't checked against measurements. In an early sample of these bilayers, the bridge's energy differs from the RPA's by 6% (40 cases, and 30% at worst) in r²SCAN+rVV10, and by 77% (40 cases, mostly above, and 124% at worst) in HSE06-D3(BJ). Neither the RPA nor HSE06-D3(BJ) has its own spacings, on which that energy depends steeply.", "The LDA has no long-range dispersion. Its binding energies in an early sample of bilayers differ from r²SCAN+rVV10's by 34% (144 cases, mostly below, and 50% at worst).", "In an early sample, Quantum ESPRESSO differs from VASP by 7% (47 cases, mostly below, and at worst −9.9 against +1.9 mV) in the step, and 11% (56 cases, mostly below, and 18% at worst) in the bridge's energy. Each such percentage is the sum of the differences' sizes over the sum of the values'. A later case can differ by more than the sample's worst.", "A Janus layer's own step differs between the codes through Quantum ESPRESSO's potentials, which were made for PBE. In one MoSSe layer its step is 11% under VASP's with PseudoDojo's and 5% over with SG15's, while harder potentials move VASP's by under 2%.", "Band edges and gaps weren't checked against measurements. These methods' gaps, HSE06's included, are usually under a free layer's quasiparticle gap."], "layers_from_the_bottom": [{"layer": "MoSi₂N₄", "structure": "of MoSi₂N₄'s type", "r²SCAN+rVV10": {"own_lattice_constant_A": 2.891, "strain_percent": 0.07, "size_of_its_own_step_V": 0.0}}, {"layer": "WSi₂N₄", "structure": "of MoSi₂N₄'s type", "r²SCAN+rVV10": {"own_lattice_constant_A": 2.895, "strain_percent": -0.07, "size_of_its_own_step_V": 0.0}}], "symmetry": "The two hollow stackings aren't related by symmetry, so they can differ in energy, and their dipoles needn't be opposite.", "lattice_constant_A": {"r²SCAN+rVV10": 2.893, "rev-vdW-DF2": 2.906, "optB86b-vdW": 2.906, "LDA": 2.882}, "binding_energy_in_the_lower_hollow_meV_per_A2": {"r²SCAN+rVV10": 26.87, "LDA": 9.31}, "stackings": {"first hollow": {"sites": "AbBcBbA BcCaCcB", "spacing_A": {"r²SCAN+rVV10": 2.994, "rev-vdW-DF2": 2.997, "optB86b-vdW": 2.988, "LDA": 2.999}, "potential's_step_mV": {"r²SCAN+rVV10": 133.1, "rev-vdW-DF2": 138.8, "optB86b-vdW": 140.7, "LDA": 138.7, "HSE06-D3(BJ)": 127.7}, "upward_force_left_on_the_upper_layer_eV_per_A_per_cell": {"HSE06-D3(BJ)": -0.071}, "electrons_moved_up_1e12_per_cm2": {"r²SCAN+rVV10": [-2.69]}, "shear_mode_of_rigid_layers_per_cm": {"r²SCAN+rVV10": 17.1, "rev-vdW-DF2": 16.2, "optB86b-vdW": 16.4, "LDA": 15.5}, "breathing_mode_of_rigid_layers_per_cm": {"r²SCAN+rVV10": 31.3, "rev-vdW-DF2": 30.0, "optB86b-vdW": 30.3, "LDA": 25.7}, "gap_eV": {"r²SCAN+rVV10": 1.776, "rev-vdW-DF2": 1.642, "rev-vdW-DF2 with spin–orbit coupling": 1.649, "optB86b-vdW": 1.644, "LDA": 1.645, "HSE06": 2.187}, "valence_and_conduction_edges_against_the_vacuum_above_eV": {"r²SCAN+rVV10": [-5.212, -3.436], "rev-vdW-DF2": [-5.345, -3.704], "rev-vdW-DF2 with spin–orbit coupling": [-5.357, -3.709], "optB86b-vdW": [-5.306, -3.661], "LDA": [-5.333, -3.688], "HSE06": [-5.56, -3.373]}, "their_places": {"r²SCAN+rVV10": ["Γ, with 13% and 87% on the layers from the bottom", "K, with 100% and 0% on the layers from the bottom"], "rev-vdW-DF2 with spin–orbit coupling": ["Γ, with 26% and 74% on the layers from the bottom", "K, with 100% and 0% on the layers from the bottom"], "HSE06": ["Γ, with 6% and 94% on the layers from the bottom", "K, with 100% and 0% on the layers from the bottom"]}}, "second hollow": {"sites": "AbBcBbA CaAbAaC", "energy_over_the_first_hollow_meV_per_cell": {"r²SCAN+rVV10": -0.04, "rev-vdW-DF2": -0.06, "optB86b-vdW": -0.05, "LDA": -0.06, "HSE06-D3(BJ)": -0.03}, "spacing_A": {"r²SCAN+rVV10": 2.994, "rev-vdW-DF2": 2.996, "optB86b-vdW": 2.988, "LDA": 2.999}, "potential's_step_mV": {"r²SCAN+rVV10": -131.1, "rev-vdW-DF2": -136.5, "optB86b-vdW": -138.2, "LDA": -137.1, "HSE06-D3(BJ)": -127.9}, "upward_force_left_on_the_upper_layer_eV_per_A_per_cell": {"HSE06-D3(BJ)": -0.071}, "electrons_moved_up_1e12_per_cm2": {"r²SCAN+rVV10": [2.63]}, "shear_mode_of_rigid_layers_per_cm": {"r²SCAN+rVV10": 17.1, "rev-vdW-DF2": 16.3, "optB86b-vdW": 16.4, "LDA": 15.5}, "breathing_mode_of_rigid_layers_per_cm": {"r²SCAN+rVV10": 31.3, "rev-vdW-DF2": 30.0, "optB86b-vdW": 30.3, "LDA": 25.7}, "gap_eV": {"r²SCAN+rVV10": 1.525, "rev-vdW-DF2": 1.385, "rev-vdW-DF2 with spin–orbit coupling": 1.395, "optB86b-vdW": 1.384, "LDA": 1.391, "HSE06": 1.938}, "valence_and_conduction_edges_against_the_vacuum_above_eV": {"r²SCAN+rVV10": [-5.225, -3.7], "rev-vdW-DF2": [-5.364, -3.979], "rev-vdW-DF2 with spin–orbit coupling": [-5.379, -3.984], "optB86b-vdW": [-5.325, -3.94], "LDA": [-5.355, -3.964], "HSE06": [-5.566, -3.629]}, "their_places": {"r²SCAN+rVV10": ["Γ, with 2% and 98% on the layers from the bottom", "K, with 100% and 0% on the layers from the bottom"], "rev-vdW-DF2 with spin–orbit coupling": ["Γ, with 2% and 98% on the layers from the bottom", "K, with 100% and 0% on the layers from the bottom"], "HSE06": ["Γ, with 1% and 99% on the layers from the bottom", "K, with 100% and 0% on the layers from the bottom"]}}, "bridge": {"sites": "midway between the hollows", "energy_over_the_first_hollow_meV_per_cell": {"r²SCAN+rVV10": 12.58, "LDA": 9.83, "HSE06-D3(BJ)": 17.47}, "spacing_A": {"r²SCAN+rVV10": 3.076, "LDA": 3.106}, "potential's_step_mV": {"r²SCAN+rVV10": 1.2, "LDA": 1.0, "HSE06-D3(BJ)": 0.3}, "upward_force_left_on_the_upper_layer_eV_per_A_per_cell": {"HSE06-D3(BJ)": -0.073}}, "eclipsed": {"sites": "AbBcBbA AbBcBbA", "energy_over_the_first_hollow_meV_per_cell": {"r²SCAN+rVV10": 63.96, "rev-vdW-DF2": 56.95, "optB86b-vdW": 58.44, "LDA": 41.49, "HSE06-D3(BJ)": 90.78}, "spacing_A": {"r²SCAN+rVV10": 3.494, "rev-vdW-DF2": 3.477, "optB86b-vdW": 3.464, "LDA": 3.622}, "potential's_step_mV": {"r²SCAN+rVV10": 1.5, "rev-vdW-DF2": 1.2, "optB86b-vdW": 1.3, "LDA": 1.2, "HSE06-D3(BJ)": 0.6}, "upward_force_left_on_the_upper_layer_eV_per_A_per_cell": {"HSE06-D3(BJ)": -0.066}}}, "sliding_between_the_hollows": {"change_in_the_step_from_the_first_to_the_second_mV": {"r²SCAN+rVV10": -264.1, "rev-vdW-DF2": -275.2, "optB86b-vdW": -278.9, "LDA": -275.8, "HSE06-D3(BJ)": -255.6}, "half_the_change_in_polarisation_pC_per_m": {"r²SCAN+rVV10": 1.169, "rev-vdW-DF2": 1.219, "optB86b-vdW": 1.235, "LDA": 1.221, "HSE06-D3(BJ)": 1.131}, "methods_agree_on_that_change's_sign": "yes", "methods_agree_on_the_lower_hollow": "too small to tell", "barrier_from_the_lower_hollow_meV_per_cell": {"r²SCAN+rVV10": 12.61, "LDA": 9.89}, "barrier_from_the_lower_hollow_meV_per_A2": {"r²SCAN+rVV10": 1.74, "LDA": 1.375}, "barrier_from_the_higher_hollow_meV_per_cell": {"r²SCAN+rVV10": 12.58, "LDA": 9.83}, "largest_shear_stress_out_of_the_lower_hollow_MPa": {"r²SCAN+rVV10": 521.0, "rev-vdW-DF2": 470.0, "optB86b-vdW": 478.0, "LDA": 416.0}}, "r²SCAN+rVV10_along_the_long_diagonal": {"shift_from_the_eclipsed_stacking_A": [0.0, 0.835, 1.67, 2.088, 2.505, 2.923, 3.341, 4.176], "energy_meV_per_cell": [63.96, 37.92, 0.0, 7.0, 12.58, 6.97, -0.04, 37.91], "spacing_A": [3.494, 3.253, 2.994, 3.044, 3.076, 3.043, 2.994, 3.253], "potential's_step_mV": [1.5, 27.3, 133.1, 87.1, 1.2, -85.6, -131.1, -24.6]}, "r²SCAN+rVV10_structure_in_the_second_hollow": {"cell_A": [[2.5055, -1.4465, 0.0], [2.5055, 1.4465, 0.0], [0.0, 0.0, 32.0]], "fractional_positions": {"N": "0.0000 0.0000 0.2359; 0.3333 0.3333 0.3055; 0.3333 0.3333 0.3834; 0.0000 0.0000 0.4530; 0.6667 0.6667 0.5465; 0.0000 0.0000 0.6160; 0.0000 0.0000 0.6945; 0.6667 0.6667 0.7641", "Si": "0.3333 0.3333 0.2513; 0.3333 0.3333 0.4376; 0.0000 0.0000 0.5618; 0.0000 0.0000 0.7487", "Mo": "0.6667 0.6667 0.3445", "W": "0.3333 0.3333 0.6553"}}, "run_times": ["r²SCAN+rVV10 relaxation in VASP, 15 runs (7 to 14 atoms): 85 to 967 s each on 16 vCPUs (AMD EPYC, Intel Xeon).", "r²SCAN+rVV10 relaxation in VASP, 6 runs (14 atoms): 882 to 1,614 s each on 32 vCPUs (AMD EPYC, Intel Xeon).", "r²SCAN+rVV10 single point and bands in VASP, 2 runs (14 atoms): 255 to 588 s each on 32 vCPUs (AMD EPYC).", "r²SCAN+rVV10 single points in VASP, 2 runs (14 atoms): 1,652 to 1,653 s each on 16 vCPUs (AMD EPYC).", "rev-vdW-DF2 relaxation in VASP, 6 runs (7 atoms): 93 to 322 s each on 8 vCPUs (AMD EPYC).", "rev-vdW-DF2 relaxation in VASP, 12 runs (7 to 14 atoms): 170 to 1,154 s each on 16 vCPUs (AMD EPYC, Intel Xeon).", "rev-vdW-DF2 single point and bands in VASP, 2 runs (14 atoms): 189 to 255 s each on 32 vCPUs (AMD EPYC).", "rev-vdW-DF2 single point and bands with spin–orbit coupling in VASP, 2 runs (14 atoms): 861 to 929 s each on 32 vCPUs (AMD EPYC).", "rev-vdW-DF2 single points in VASP, 2 runs (14 atoms): 816 to 914 s each on 16 vCPUs (AMD EPYC, Intel Xeon).", "optB86b-vdW relaxation in VASP, 6 runs (7 atoms): 100 to 283 s each on 8 vCPUs (AMD EPYC).", "optB86b-vdW relaxation in VASP, 12 runs (7 to 14 atoms): 184 to 1,203 s each on 16 vCPUs (AMD EPYC, Intel Xeon).", "optB86b-vdW single point and bands in VASP, 2 runs (14 atoms): 169 to 174 s each on 32 vCPUs (Intel Xeon).", "optB86b-vdW single points in VASP, 2 runs (14 atoms): 737 to 758 s each on 16 vCPUs (AMD EPYC, Intel Xeon).", "LDA relaxation in VASP, 6 runs (7 atoms): 67 to 152 s each on 8 vCPUs (AMD EPYC).", "LDA relaxation in VASP, 12 runs (7 to 14 atoms): 121 to 1,552 s each on 16 vCPUs (AMD EPYC, Intel Xeon).", "LDA single point and bands in VASP, 2 runs (14 atoms): 119 to 127 s each on 32 vCPUs (AMD EPYC).", "LDA single points in VASP, 2 runs (14 atoms): 574 to 943 s each on 16 vCPUs (AMD EPYC).", "HSE06-D3(BJ) single point in VASP, 4 runs (14 atoms): 786 to 1,820 s each on 32 vCPUs (AMD EPYC).", "r²SCAN+rVV10 single points with spin in VASP, 2 runs (14 atoms): 1,465 to 1,704 s each on 16 vCPUs (AMD EPYC).", "r²SCAN+rVV10 single points of the layers, together and alone, in VASP, 2 runs (14 atoms): 538 to 568 s each on 16 vCPUs (AMD EPYC)."]}